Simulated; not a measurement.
{"formula": "Li2Y2PaSe6", "space_group": "C2/m", "property": "effective masses", "method": {"name": "r²SCAN+rVV10 without spin–orbit coupling or phonons, as the bare bands' conductivity masses, averaged over each edge's carriers at 300 K", "program": "The DFT code and BoltzTraP2 26.3.1", "known_error": "We have no test on magnets or on bands as narrow as its holes', whose masses depend strongly on the functional, and whose real carriers often hop as small polarons."}, "notes": ["A carrier's mass is the harmonic mean over directions.", "The distance to the next band is the least at one k-point, among the states within 0.1 eV of the edge.", "A density-of-states mass is that of one band with both spins which would hold as many carriers.", "The moments are held in their order, which a real crystal may have lost at 300 K. Another order, even of nearly the same energy, can halve or double a heavy mass.", "Values are capped at 50 mₑ. A heavier mass is only rough, and the interpolation's noise can make it far too light.", "In reality an actinide's 5f bands are much changed by spin–orbit coupling and by correlation, which are left out, so the figures for any edge that is made of them are only a rough guide.", "Coordinates of k are in the reciprocal axes of the conventional cell.", "The remaining notes are on the crystal's structure and ground state.", "Few compounds of Pa have been made, so a missing competing phase is likelier than usual.", "A partly filled 5f shell has several states in r²SCAN, and a calculation can end in one that is up to 0.1 eV per atom above the lowest, with another gap and another ranking of the magnetic orders.", "r²SCAN puts the filled 5f levels of protactinium too high and the empty ones too low, so the real gap may be much wider than r²SCAN's.", "With spin–orbit coupling a gap in r²SCAN+rVV10 is usually too narrow, so it needn't be nearer the real one than the gap without.", "r²SCAN+rVV10 can choose the wrong magnetic order, or give one to a crystal that really has none."], "caution": "Some of these results are doubtful; see the notes after them.", "values": {"electron_mass_mₑ": 0.7, "electron_masses_by_direction_mₑ": {"at 11° from [10−1]": 0.6, "along b": 0.73, "at 9° from [101]": 0.79}, "electron_density_of_states_mass_mₑ": 0.9, "effective_density_of_conduction_states_at_300_K_per_cm3": 2.1e+19, "conduction_bottom_at": "zone-boundary point k = (0.5, 0.5, −0.5)", "distance_to_the_next_conduction_band_of_its_spin_eV": 0.21, "distance_to_the_conduction_bottom_of_the_other_spin_eV": 0.11, "hole_mass_mₑ": "over 50", "hole_masses_by_direction_mₑ": {"at 12° from [10−1]": 37, "at 15° from [101]": "over 50", "along b": "over 50"}, "hole_density_of_states_mass_mₑ": 14, "effective_density_of_valence_states_at_300_K_per_cm3": 1.3e+21, "valence_top_at": "Γ", "distance_to_the_next_valence_band_of_its_spin_eV": 1.62, "distance_to_the_valence_top_of_the_other_spin_eV": 1.55}, "structure": {"cell": {"a": 7.098, "b": 12.267, "c": 6.821, "beta": 110.24}, "sites": [["Li", "4g", 0, 0.1692, 0], ["Y", "4h", 0, 0.3348, 0.5], ["Pa", "2c", 0, 0, 0.5], ["Se", "4i", 0.2459, 0, 0.2482], ["Se", "8j", 0.2475, 0.1684, 0.7511]], "relaxed_in": "r²SCAN+rVV10", "starting_structure": "a calculated one from the Alexandria database"}, "ground_state": {"method": "r²SCAN+rVV10", "program": "dft", "energy_above_hull_meV_per_atom": 31, "magnetic_order": "ferromagnetic", "kind_of_order_is_decided_in_this_method": false}, "notes_on_the_results": {"notes": ["Holes, whose edge lies at Γ: 36.8 mₑ at 12° from [10−1], 75 at 15° from [101] and 78 along b, with a harmonic mean of 56. Their density-of-states mass, that of one band with both spins which would hold as many carriers as all their valleys do, is 13.9 mₑ. At the edge's own wavevector, the next band of its spin lies 1.65 eV lower. Among the states within 0.1 eV of the edge, that vertical distance falls to about 1.62 eV. The other spin's edge lies about 1.55 eV lower.", "HSE06 puts the valence top at zone-boundary point k = (0, 1, 0), so the holes' masses may differ from these.", "The gap of these bands, 0.51 eV, is well under HSE06's, 1.79, so their edges may be other states than the real ones, or have other shapes.", "The remaining notes are on the crystal's structure and ground state.", "The ground state's moments on protactinium are the spins alone, without the orbital moments that spin–orbit coupling brings. The real moments on protactinium, and their order, may be quite different, or they may vanish.", "The magnetic order is undecided, since the lowest states are too close to rank with confidence.", "The gap depends on the order: in r²SCAN+rVV10 and on the same k-points, another state, with opposed spins and no net moment, has a gap that is 0.05 eV wider."]}, "run_times": {"this_property": ["r²SCAN+rVV10 single point with band energies, 6 runs (11 atoms, 162 k-points, spin-polarised): from 14 s (bands at 5 k-points) to 58 s (bands at 320 k-points) on 16 vCPUs (Intel Xeon), summing to 4.5 min.", "BoltzTraP2, band interpolation and Boltzmann transport (11 atoms, 6 bands, 544 irreducible k-points): 22 s on 4 vCPUs (Intel Xeon).", "Together these used 73 vCPU-minutes."]}}